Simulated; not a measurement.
{"film": "amorphous In–Zn oxide (In:Zn = 1:5)", "defect": "one added H", "method": "Plane-wave PAW DFT in VASP 6.6.1, with the potentials In_d, Ga_d_GW, Zn, O and H, at 450 eV, in a periodic amorphous cell of about 72 metal atoms, made self-consistent at the one k-point (¼, ¼, ¼). Each run begins with a rough one in PBEsol, which in a charged cell gives a BRMIX warning, as it starts from neutral atoms. Every run is a single point at a structure that r²SCAN relaxed in our DFT code, in a cell that a learned potential had quenched. A defect's structure is a minimum from a search about one site. It needn't be the lowest there, nor its charge the stable one. The cell has one defect for about 100 O, and a uniform background cancels any charge. Its O are matched to the perfect film's by the least movement, which also names any vacant site, and a distance from the defect is from the nearest of that site and its H. The O K edge is the absorption of X-rays by one O's 1s electron, in the dipole approximation, as the mean of three polarisations. The cell is made self-consistent, without spin, with a whole 1s electron or half of one taken from that O and from the cell, in the meta-GGA r²SCAN or LAK. With that density held, the empty levels are found at four special k-points. A line's energy is its level, plus the cost in total energy of the whole hole in the same functional, plus one constant for each method, which puts crystalline ZnO's highest peak at 537.6 eV, the median of seven published spectra, which span 1.1 eV. Lines are Gaussians, 1 eV wide at half height, and there are no vibrations or excitations of a second electron. Everything is for 528 to 548 eV. The edge is where the cross-section first reaches 0.25 Mb, the mean energy is weighted by it, and a peak is a maximum that stands out by 3% of the highest. An initial-state shift is the depth of r²SCAN's 1s level with no hole, less the mean in the perfect cell. For that, the levels of the half of the atoms that lie furthest from the defect are aligned with the perfect cell's. The O is the hydroxyl's, or at a vacancy the one within 4 Å whose level the vacancy changes most, up or down. It's compared with the O at the same site of the perfect film. A film's spectrum would be the mean over all its O. The initial-state shifts aren't corrected for the charged defect's periodic images or background. In, Ga and Zn count as bonded to O within 2.65, 2.35 and 2.5 Å, and to H within 2.45, 2.2 and 2.25, and H to O within 1.3.", "film's_making": "The film is modelled by 6 cubic, periodic and stoichiometric cells of 150 atoms, with no surface and no hydrogen of their own. A learned potential cooled each from a melt, at 30 K/ps from 1,900 to 700 K, at no pressure. Most compositions were cooled more slowly, but those like this one then tend to crystallise. 2 more of this film's cells were dropped for beginning to crystallise. r²SCAN relaxed the cells to zero pressure, though a cube keeps a shear stress of about 1 GPa, and aged them: it put a vacancy (neutral, and +2) or a proton at each O, or a hydride beside each metal atom, relaxed, undid that and relaxed again, and kept any form that was over 0.04 eV lower with no O–O or metal–metal bond. A wider search can still find lower ones. A sputtered or ALD film isn't made so, and its structure may differ.", "known_errors": "At three sites in r²SCAN with a whole hole, a 3×3×3 mesh in place of the four k-points changed the cross-section by 1% on average, and moved the edge and peaks by at most 0.1 eV, though a faint peak can come or go. No larger cell was tried, and no second code has repeated a spectrum.", "lab_check": "Six measured peaks of crystalline β-Ga₂O₃, In₂O₃ and Mg(OH)₂ were compared with our nearest ones. On the scale that we had fixed beforehand, from the highest peaks of ZnO and MgO, r²SCAN's with a whole hole were 1.0 eV off on average, or 30% of the peaks' spacing, which misses our bar of 15%. That matched different peaks of MgO, so after seeing the spectra we set the scale here on ZnO alone. On it the miss is 0.5 eV (15%) with a whole hole in either functional, which is no fresh test. Half a hole does as well on the oxides, but gives no separate first peak in the hydroxide. The heights weren't checked, and we found no measured spectrum of a film like these or of a defect.", "series": "O K edges: added H atoms in amorphous In–Zn oxide (In:Zn = 1:5)", "cell": {"name": "cell 1, site 129", "atoms_with_no_defect": "In12 Zn60 O78", "side_Å": 12.31, "film's_density_g/cm³": 5.92}, "charge": "+1", "hydrogen_is": "a hydroxyl", "atoms_within_4_Å_of_the_defect_or_described_below,_by_their_numbers_in_this_cell,_xyz_in_Å": "H 150: 0.00 0.00 0.00; O 117: -0.53 0.66 0.49; O 129: 1.28 -0.63 -1.30; Zn 39: 0.55 1.29 2.03; Zn 20: -0.24 -0.03 -2.51; Zn 30: -1.00 2.18 -0.85; Zn 66: -2.33 0.01 1.09; Zn 46: 2.69 0.28 0.00; O 75: -1.95 0.86 -1.94; Zn 67: 1.04 -2.56 -0.89; O 87: 2.30 1.65 1.30; O 102: 0.86 -0.33 3.02; O 96: -2.51 -1.95 1.22; O 91: 1.00 -3.11 1.06; Zn 19: -1.01 -3.11 1.09; Zn 21: 1.89 -1.88 2.25; O 103: -0.74 -3.28 -1.01; O 81: 3.37 -1.35 1.00; O 108: -1.65 3.37 0.54; O 114: -3.66 1.27 0.50; O 124: -1.33 -1.45 -3.38; O 126: 0.08 3.46 -1.90; Zn 56: 2.98 -1.19 -2.32", "O": "atom 117", "is": "a hydroxyl's O", "neighbours_(and_how_many_O_each_metal_has)": "Zn at 1.99 Å (4 O), Zn at 2.00 Å (4 O), Zn at 2.08 Å (4 O); H at 0.977 Å", "from_the_defect_Å": 0.98, "in_the_perfect_film": "Zn at 1.89 Å (4 O), Zn at 1.91 Å (4 O), Zn at 1.93 Å (4 O)", "moved_from_there_Å": 0.1, "initial-state_shift_in_r²SCAN_eV": 1.17, "of_which_the_change_from_the_perfect_film_eV": 1.91, "absorption_in_the_perfect_film": {"cross-section_in_Mb_at_every_0.5_eV_from_528_eV": {"r²SCAN, whole hole": "0.00 0.00 0.00 0.00 0.02 0.06 0.13 0.22 0.37 0.56 0.78 0.92 0.98 0.95 0.80 0.72 0.73 0.73 0.69 0.67 0.65 0.56 0.46 0.39 0.37 0.40 0.47 0.54 0.58 0.55 0.49 0.43 0.40 0.41 0.41 0.39 0.37 0.35 0.35 0.38 0.38", "r²SCAN, half a hole": "0.00 0.00 0.01 0.03 0.07 0.11 0.17 0.26 0.38 0.54 0.67 0.82 1.02 1.06 0.95 0.88 0.85 0.87 0.88 0.84 0.78 0.69 0.56 0.49 0.49 0.54 0.60 0.67 0.69 0.64 0.56 0.49 0.49 0.49 0.46 0.44 0.41 0.41 0.43 0.43 0.43", "LAK, whole hole": "0.00 0.00 0.00 0.01 0.03 0.08 0.14 0.25 0.41 0.61 0.81 0.92 0.96 0.90 0.74 0.66 0.69 0.69 0.65 0.65 0.63 0.53 0.44 0.38 0.36 0.39 0.46 0.53 0.56 0.53 0.47 0.41 0.39 0.40 0.40 0.38 0.36 0.34 0.35 0.37 0.37"}, "peaks_in_eV_(and_Mb)": {"r²SCAN, whole hole": "534.1 (0.98), 542.0 (0.58)", "r²SCAN, half a hole": "534.3 (1.07), 541.8 (0.69)", "LAK, whole hole": "534.0 (0.96), 536.2 (0.70), 542.0 (0.56)"}, "edge_eV": {"r²SCAN, whole hole": 531.62, "r²SCAN, half a hole": 531.45, "LAK, whole hole": 531.51}, "mean_energy_eV": {"r²SCAN, whole hole": 538.56, "r²SCAN, half a hole": 538.7, "LAK, whole hole": 538.48}}, "absorption_with_the_defect": {"cross-section_in_Mb_at_every_0.5_eV_from_528_eV": {"r²SCAN, whole hole": "0.00 0.00 0.00 0.00 0.00 0.00 0.00 0.00 0.01 0.03 0.08 0.17 0.30 0.48 0.74 1.00 1.09 1.11 1.13 1.02 1.02 1.12 1.18 1.15 0.99 0.85 0.74 0.58 0.46 0.41 0.42 0.46 0.51 0.48 0.39 0.33 0.32 0.33 0.35 0.37 0.33", "r²SCAN, half a hole": "0.00 0.00 0.00 0.00 0.00 0.00 0.00 0.00 0.02 0.04 0.09 0.15 0.24 0.36 0.55 0.70 0.82 0.96 0.95 0.86 0.90 1.00 1.11 1.24 1.32 1.33 1.20 0.94 0.76 0.68 0.66 0.71 0.70 0.59 0.48 0.43 0.41 0.42 0.43 0.41 0.36", "LAK, whole hole": "0.00 0.00 0.00 0.00 0.00 0.00 0.00 0.00 0.01 0.03 0.09 0.18 0.31 0.50 0.76 1.01 1.10 1.10 1.12 1.02 0.97 1.06 1.13 1.11 0.97 0.83 0.72 0.58 0.46 0.40 0.40 0.44 0.50 0.47 0.39 0.33 0.31 0.32 0.34 0.36 0.34"}, "peaks_in_eV_(and_Mb)": {"r²SCAN, whole hole": "536.8 (1.14), 539.1 (1.18), 544.0 (0.51), 547.4 (0.37)", "r²SCAN, half a hole": "536.7 (0.99), 540.3 (1.33), 543.7 (0.72)", "LAK, whole hole": "536.9 (1.13), 539.1 (1.14), 544.1 (0.50)"}, "edge_eV": {"r²SCAN, whole hole": 533.83, "r²SCAN, half a hole": 534.06, "LAK, whole hole": 533.8}, "mean_energy_eV": {"r²SCAN, whole hole": 539.56, "r²SCAN, half a hole": 540.27, "LAK, whole hole": 539.52}}, "change_from_the_perfect_film_eV": {"edge": {"r²SCAN, whole hole": 2.21, "r²SCAN, half a hole": 2.6, "LAK, whole hole": 2.28}, "mean energy": {"r²SCAN, whole hole": 1.0, "r²SCAN, half a hole": 1.58, "LAK, whole hole": 1.04}}, "run_times": ["r²SCAN ground state, with core levels and field gradients, in VASP, 2 runs (150 to 151 atoms): 423 to 479 s each on 16 vCPUs (AMD EPYC).", "r²SCAN single point with a core hole, and its absorption at that density, in VASP, 2 runs (150 to 151 atoms): 795 to 1,867 s each on 16 vCPUs (AMD EPYC).", "r²SCAN single point with half a core hole, and its absorption at that density, in VASP, 2 runs (150 to 151 atoms): 1,332 to 2,029 s each on 16 vCPUs (AMD EPYC).", "LAK single point with a core hole, and its absorption at that density, in VASP, 2 runs (150 to 151 atoms): 860 to 1,246 s each on 16 vCPUs (AMD EPYC).", "LAK ground state, with core levels and field gradients, in VASP, 2 runs (150 to 151 atoms): 378 to 538 s each on 16 vCPUs (AMD EPYC)."]}